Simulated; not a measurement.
{"formula": "TaCrPt2", "space_group": "P4/mmm", "property": "electric field gradients and quadrupole couplings", "method": {"name": "r²SCAN", "program": "dft", "known_error": "These runs use the DFT code's usual PAW data, as the ground state did."}, "notes": ["The gradients are for atoms at rest. Vzz is the tensor's principal value of largest size. A coupling is the size of eQVzz/h, for the isotope's tabulated quadrupole moment Q (Stone, IAEA, INDC(NDS)-0833, 2021).", "Spin–orbit coupling is left out, which can move the gradients at and beside Ta and Pt. In our tests it moved some heavy elements' by next to nothing, and Bi's in Bi₂Se₃ by over half.", "We haven't compared a gradient at Pt with measurement, so the known error doesn't cover it.", "The gradients are those of the magnetic state, whose order, uneven filling of the orbitals or slight distortion can give a site a gradient or an asymmetry that the structure's symmetry forbids. Where it makes a site's atoms differ, the largest is given. An NQR line leaves out the hyperfine field of that order, which would split it.", "The remaining notes are on the crystal's structure and ground state.", "r²SCAN puts the magnetic metals Cr, Fe and Co too low in energy beside many of their compounds, so one that has been made can seem unstable, most of all where that element is among its competing phases.", "r²SCAN can give a metal moments that are too large, or that the real one lacks, and can choose the wrong order."], "caution": "Some of these results are doubtful; see the notes after them.", "values": {"sites": {"Ta": {"Vzz_1e21_V_per_m2": -1.29, "asymmetry": 0.0, "isotope": "181Ta", "quadrupole_coupling_size_MHz": 98.7, "highest_NQR_line_MHz": 21.1}, "Cr": {"Vzz_1e21_V_per_m2": 1.25, "asymmetry": 0.0, "isotope": "53Cr", "quadrupole_coupling_size_MHz": 4.55, "highest_NQR_line_MHz": 2.27}, "Pt": {"Vzz_1e21_V_per_m2": -6.49, "asymmetry": 0.14, "Vzz_axis": "along c"}}}, "structure": {"cell": {"a": 3.912, "c": 3.957}, "sites": [["Ta", "1a", 0, 0, 0], ["Cr", "1c", 0.5, 0.5, 0], ["Pt", "2e", 0, 0.5, 0.5]], "relaxed_in": "r²SCAN", "starting_structure": "a calculated one from the Alexandria database"}, "ground_state": {"method": "r²SCAN", "program": "dft", "energy_above_hull_meV_per_atom": 89, "magnetic_order": "ferromagnetic"}, "notes_on_the_results": {"notes": ["By Löwdin's projections in the DFT code, Pt's d orbitals hold 8.87 electrons, and dxy + dx²−y² − (dxz + dyz)/2 − dz² is +0.01, with z along the axis of Vzz. These counts move charge from anions to cations, so they compare only between sites with like neighbours, and to about 0.03 electron. A positive imbalance makes Vzz more positive, but uneven p orbitals, which aren't counted, often outweigh it.", "The gradient at Pt is what is left of large parts that cancel.", "At Ta and Cr, a coarser mesh of k-points may change the gradient by up to a quarter, or by 0.04 × 10²¹ V/m² where it is small."]}, "run_times": {"this_property": ["r²SCAN single point with electric field gradients (4 atoms, 16,000 k-points, spin-polarised): 2.2 min on 16 vCPUs (Intel Xeon).", "r²SCAN single point with electric field gradients on a coarser k-mesh as a check (4 atoms, 6,300 k-points, spin-polarised): 2.5 min on 4 vCPUs (Intel Xeon).", "r²SCAN single point (4 atoms, 3,528 k-points, spin-polarised): 66 s on 4 vCPUs (AMD EPYC).", "Together these used 50 vCPU-minutes."]}}